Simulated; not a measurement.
{"formula": "YSc2Ru2", "space_group": "P4/mbm", "property": "Mössbauer parameters", "of": {"nucleus": "99Ru"}, "method": {"name": "r²SCAN", "program": "dft", "known_error": "In our tests its isomer shifts missed 11 measured ones by 0.06 mm/s on average, of a range of 1.9."}, "notes": ["The parameters are for atoms at rest. Velocities are for the γ ray of 89.4 keV. The coupling is eQVzz, for the excited level's tabulated quadrupole moment Q of +231 mb (Stone, IAEA, INDC(NDS)-0833, 2021).", "The isomer shift is against Ru metal, from the density at the nucleus by a straight line that is fitted to the measured shifts of 11 sites. Four of those are complex ions, which we calculated in salts of our own choice. We haven't compared this nucleus's calculated couplings with measured ones."], "values": {"sites": {"Ru": {"isomer_shift_mm_per_s": -0.02, "quadrupole_coupling_mm_per_s": -0.62, "Vzz_1e21_V_per_m2": -8.0, "asymmetry": 0.26, "Vzz_axis": "along c"}}}, "structure": {"cell": {"a": 7.656, "c": 3.297}, "sites": [["Y", "2a", 0, 0, 0], ["Sc", "4h", 0.1418, 0.6418, 0.5], ["Ru", "4g", 0.345, 0.845, 0]], "relaxed_in": "r²SCAN", "starting_structure": "a calculated one from the Alexandria database"}, "ground_state": {"method": "r²SCAN", "program": "dft", "energy_above_hull_meV_per_atom": 112, "magnetic_order": "none"}, "notes_on_the_results": {"notes": ["By Löwdin's projections, Ru's d orbitals hold 7.68 electrons, and dxy + dx²−y² − (dxz + dyz)/2 − dz² is +0.15, with z along the axis of Vzz. These counts move charge from anions to cations, so they compare only between sites with like neighbours, and to about 0.03 electron. A positive imbalance makes Vzz more positive, but uneven p orbitals, which aren't counted, often outweigh it."]}, "run_times": {"this_property": ["r²SCAN single point with electric field gradients (10 atoms, 2,106 k-points): 13 s on 16 vCPUs (AMD EPYC).", "r²SCAN single point with electric field gradients (10 atoms, 980 k-points): 40 s on 4 vCPUs (Intel Xeon).", "r²SCAN single point (10 atoms, 450 k-points): 34 s on 4 vCPUs (Intel Xeon).", "Together these used 8.4 vCPU-minutes."]}}